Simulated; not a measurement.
{"formula": "TlGaSe2", "space_group": "C2/c", "property": "the band gap in LAK, TASK, mTASK or HLE17, semilocal stand-ins for a hybrid", "method": {"name": "a meta-GGA made for gaps, starting from the crystal as relaxed in r²SCAN+rVV10", "program": "VASP 6.6.1", "settings": {"functional": "mTASK"}, "run_in": "mTASK", "in_general": "Each meta-GGA is self-consistent on the ground state's structure and magnetic order, without spin–orbit coupling. Against measured gaps, our mean signed errors for s–p semiconductors and for insulators over 4.5 eV were: TASK +0.1 and −0.5 eV, mTASK +0.4 and +0.5, LAK −0.2 and −2.4, HLE17 −0.3 and −1.7, and r²SCAN −0.6 and −2.5. All were low for oxides with empty d shells, and TASK averaged −0.7 in oxides and fluorides. VASP gives the levels, and our own scripts find the band edges. Any check in GPAW calls Libxc through a wrapper of our own for LAK and HLE17, and makes some of its PAW files afresh.", "caveats": ["With Tl, Pb or Bi, mTASK's gaps lay 1.0 eV over the measured ones on average in our six tests, partly for want of spin–orbit coupling."]}, "notes": ["With Tl, Pb or Bi, mTASK's gaps lay 1.0 eV over the measured ones on average in our six tests, partly for want of spin–orbit coupling."], "structure": {"cell": {"a": 10.753, "b": 10.746, "c": 15.628, "beta": 100.84}, "sites": [["Tl", "8f", 0.0471, 0.2002, 0.391], ["Tl", "8f", 0.2165, 0.4426, 0.119], ["Ga", "8f", 0.0999, 0.1839, 0.6622], ["Ga", "8f", 0.1475, 0.4311, 0.8405], ["Se", "4e", 0, 0.4337, 0.25], ["Se", "4e", 0, 0.9546, 0.25], ["Se", "8f", 0.0499, 0.306, 0.9361], ["Se", "8f", 0.2045, 0.0632, 0.5667], ["Se", "8f", 0.2391, 0.1936, 0.2469]], "relaxed_in": "r²SCAN+rVV10", "starting_structure": "a measured one from the Crystallography Open Database"}, "values": {"band_gap_in_mTASK_in_eV": 2.59, "excess_of_the_least_direct_gap_over_the_band_gap_in_mTASK_in_eV": 0}, "notes_on_the_results": {"notes": ["Band gap in mTASK, by VASP, on the structure that r²SCAN+rVV10 gave: 2.59 eV, direct, at Γ.", "Band gap in r²SCAN+rVV10 itself, by our DFT code in the ground state: 1.52 eV, indirect, from Γ to a point near k = (0, 0.24, 0). Here k is in the reciprocal axes of the conventional cell."]}, "run_times": {"this_calculation": ["VASP, mTASK ground state and band-edge search (32 atoms, 16 k-points): 69 min on 16 vCPUs (AMD EPYC)."]}}